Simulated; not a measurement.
{"material": "monolayer HfSe₂ on TaSe₂", "family": "contacts to monolayer semiconductors", "design": {"channel": "HfSe2", "contact": "TaSe2", "face": null}, "system": "monolayer HfSe₂ on TaSe₂", "channel": "HfSe₂", "contact": "TaSe₂", "contact_structure": "2H", "contact_face": "(0001)", "method": "One unstrained sheet on a slab of the contact, relaxed in r²SCAN+rVV10 by our DFT code, with 0.1 eV of Gaussian smearing, from a structure that the learned potential PET-MAD had chosen and relaxed. The free sheet's HSE06 band edges, with spin–orbit shifts from r²SCAN in VASP, are placed by the electrostatic potential at the sheet's innermost atoms. The values are the cells' weighted mean.", "check_against_measurements": {"summary": "Against published spectra of 18 monolayers on clean conductors (such as those of Bruix et al.), hole barriers were 0.20 eV off (root mean square, and 0.64 at worst), and the change from one channel to another 0.13 eV off, while three monolayer transistors' electron barriers (Xing et al. and Liu et al.) were 0.16 to 0.63 eV under the calculated ones. The change from one contact to another is much less sure: in those spectra it was 0.23 eV off, no better than predicting no change (0.20), and in devices, mostly of thicker flakes that were calculated as one sheet, it was 0.34 eV off against 0.42, a gain that rests on one laboratory's series, with only 5 of 14 large calculated changes measured at half their size or more. One more measured contact gave no result, as its relaxation didn't settle. A later comparison, with one spectrum each of MoSSe, WSSe, PtTe₂, phosphorene, arsenene and PbI₂ (such as that of Sakano et al.), was worse: their hole barriers were 0.38 eV off (0.73 for phosphorene), and a change of channel 0.41 eV, against 0.73 for predicting none. Beyond those, only the dichalcogenides of Mo and W, PtSe₂, InSe and GaSe were compared. The other properties, the metallic compounds and most of the other contacts weren't.", "properties": {"electron barrier": {"bar": "missed, with an error of 0.23 eV in a change of contact in spectra, against 0.20 for predicting no change, though it met the bar in devices and, over all the spectra, for a change of channel", "least_change_taken_as_resolved": "0.45 eV"}, "hole barrier": {"bar": "missed, with an error of 0.23 eV in a change of contact in spectra, against 0.20 for predicting no change, though it met the bar in devices and, over all the spectra, for a change of channel", "least_change_taken_as_resolved": "0.45 eV"}}, "failed": {"a barrier's change between two contacts, against spectra": "an error in a change of 0.23 eV, against a bar of 0.40 and 0.20 for predicting no change, though it beat that against devices"}}, "limits": "This is an ideal, clean and static contact to an undoped sheet, unlike a metal that is evaporated straight onto one. The free sheet's edges are moved rigidly, which leaves out the contact's screening of the gap and the mixing of their states. Barriers read from transistors can be far lower. Only pure Fe, Co and Ni have spin, and no charge density wave is looked for, though a contact's free top layer can relax into one. The sheet can shift one thin slab's work function by up to about 0.3 eV.", "definitions": "The electron barrier is the sheet's conduction edge less the Fermi level, and the hole barrier the Fermi level less its valence edge. The spacing is between the two facing planes of atoms. The work of separation parts the two without letting either relax.", "free_sheet": {"structure": "1T", "lattice_A": [3.754, 3.754], "ionisation_energy_eV": 5.908, "electron_affinity_eV": 4.772}, "values": {"electron_barrier_eV": 0.781, "hole_barrier_eV": 0.355, "work_function_of_slab_underside_eV": 5.611, "vacuum_level_change_on_adding_sheet_eV": -0.064, "rigid_work_of_separation_J_per_m2": 0.262, "spacing_between_outer_planes_A": 3.398}, "cells": [{"contact_thickness": "2 layers", "contact_strains": [-0.0018, -0.0018], "area_A2": 195.32, "weight": 1, "values": {"electron_barrier_eV": 0.781, "hole_barrier_eV": 0.355, "work_function_of_slab_underside_eV": 5.611, "vacuum_level_change_on_adding_sheet_eV": -0.064, "rigid_work_of_separation_J_per_m2": 0.262, "spacing_between_outer_planes_A": 3.398}, "largest_force_eV_per_A": 0.034, "structure_from_learned_potential": {"cell_A": [[15.018, 0.0, 0.0], [-7.509, 13.006, 0.0], [0.0, 0.0, 30.424]], "symbols": ["Hf", "Se", "Se", "Hf", "Se", "Se", "Hf", "Se", "Se", "Hf", "Se", "Se", "Hf", "Se", "Se", "Hf", "Se", "Se", "Hf", "Se", "Se", "Hf", "Se", "Se", "Hf", "Se", "Se", "Hf", "Se", "Se", "Hf", "Se", "Se", "Hf", "Se", "Se", "Hf", "Se", "Se", "Hf", "Se", "Se", "Hf", "Se", "Se", "Hf", "Se", "Se", "Se", "Se", "Se", "Se", "Se", "Se", "Se", "Se", "Se", "Se", "Se", "Se", "Se", "Se", "Se", "Se", "Se", "Se", "Se", "Ta", "Ta", "Ta", "Ta", "Ta", "Ta", "Ta", "Ta", "Ta", "Ta", "Ta", "Ta", "Ta", "Ta", "Ta", "Ta", "Ta", "Ta", "Ta", "Se", "Se", "Se", "Se", "Se", "Se", "Se", "Se", "Se", "Se", "Se", "Se", "Se", "Se", "Se", "Se", "Se", "Se", "Se", "Se", "Se", "Se", "Se", "Se", "Se", "Se", "Se", "Se", "Se", "Se", "Se", "Se", "Se", "Se", "Se", "Se", "Se", "Se", "Ta", "Ta", "Ta", "Ta", "Ta", "Ta", "Ta", "Ta", "Ta", "Ta", "Ta", "Ta", "Ta", "Ta", "Ta", "Ta", "Ta", "Ta", "Ta", "Se", "Se", "Se", "Se", "Se", "Se", "Se", "Se", "Se", "Se", "Se", "Se", "Se", "Se", "Se", "Se", "Se", "Se", "Se"], "positions_A": [[7.435, 4.999, 21.865], [7.434, 7.167, 23.42], [9.322, 6.088, 20.315], [5.555, 8.241, 21.863], [5.557, 10.421, 23.412], [7.435, 9.329, 20.325], [3.684, 11.498, 21.856], [3.679, 13.67, 23.41], [5.558, 12.586, 20.296], [1.798, 14.753, 21.859], [1.801, 16.921, 23.418], [3.676, 15.841, 20.306], [11.19, 4.995, 21.871], [11.192, 7.168, 23.424], [13.064, 6.078, 20.316], [9.314, 8.248, 21.872], [9.308, 10.425, 23.419], [11.192, 9.338, 20.316], [7.432, 11.503, 21.861], [7.433, 13.672, 23.413], [9.312, 12.59, 20.306], [5.553, 14.747, 21.86], [5.556, 16.916, 23.42], [7.439, 15.834, 20.321], [14.94, 4.996, 21.871], [14.944, 7.17, 23.422], [16.813, 6.088, 20.323], [13.066, 8.247, 21.872], [13.066, 10.422, 23.418], [14.945, 9.328, 20.309], [11.183, 11.499, 21.867], [11.19, 13.673, 23.419], [13.064, 12.577, 20.311], [9.316, 14.753, 21.865], [9.314, 16.923, 23.421], [11.192, 15.842, 20.309], [18.696, 4.997, 21.867], [18.698, 7.169, 23.419], [20.578, 6.078, 20.307], [16.82, 8.253, 21.869], [16.824, 10.424, 23.415], [18.701, 9.327, 20.303], [14.941, 11.496, 21.862], [14.942, 13.67, 23.414], [16.823, 12.586, 20.317], [13.065, 14.748, 21.862], [13.067, 16.923, 23.415], [14.937, 15.838, 20.31], [-4.485, 11.592, 16.881], [-4.097, 8.165, 16.87], [-1.334, 10.235, 16.877], [1.436, 12.28, 16.843], [-0.923, 6.812, 16.87], [1.83, 8.862, 16.882], [4.603, 10.914, 16.875], [-0.542, 3.389, 16.85], [2.236, 5.43, 16.855], [4.997, 7.495, 16.874], [7.765, 9.547, 16.846], [-0.145, -0.035, 16.878], [2.618, 2.011, 16.875], [5.393, 4.068, 16.877], [8.146, 6.122, 16.865], [5.792, 0.658, 16.862], [8.561, 2.696, 16.866], [11.319, 4.755, 16.882], [11.714, 1.323, 16.875], [-3.304, 9.999, 15.215], [-2.908, 6.574, 15.215], [-0.145, 8.639, 15.215], [2.633, 10.666, 15.209], [0.252, 5.218, 15.203], [3.021, 7.279, 15.215], [5.765, 9.316, 15.208], [0.652, 1.774, 15.209], [3.422, 3.828, 15.21], [6.172, 5.89, 15.209], [8.95, 7.937, 15.205], [-6.456, 11.393, 15.212], [3.799, 0.414, 15.216], [6.576, 2.484, 15.207], [9.347, 4.524, 15.214], [-0.554, 12.051, 15.204], [9.748, 1.113, 15.203], [12.484, 3.157, 15.212], [5.39, 12.738, 15.213], [-4.485, 11.598, 13.55], [-4.091, 8.175, 13.55], [-1.332, 10.228, 13.547], [1.44, 12.281, 13.553], [-0.932, 6.814, 13.549], [1.83, 8.86, 13.549], [4.602, 10.918, 13.545], [-0.54, 3.384, 13.554], [2.237, 5.44, 13.553], [4.993, 7.491, 13.547], [7.763, 9.552, 13.556], [-0.144, -0.036, 13.546], [2.626, 2.013, 13.548], [5.391, 4.071, 13.543], [8.155, 6.12, 13.548], [5.782, 0.652, 13.551], [8.556, 2.705, 13.546], [11.319, 4.758, 13.549], [11.719, 1.33, 13.544], [-2.371, 11.865, 10.322], [-1.976, 8.442, 10.322], [0.79, 10.496, 10.322], [3.557, 12.55, 10.322], [1.186, 7.073, 10.322], [3.952, 9.127, 10.322], [6.718, 11.18, 10.322], [1.581, 3.651, 10.322], [4.347, 5.704, 10.322], [7.114, 7.758, 10.322], [-5.138, 9.811, 10.322], [1.976, 0.228, 10.322], [4.742, 2.282, 10.322], [7.509, 4.335, 10.322], [10.275, 6.389, 10.322], [7.904, 0.913, 10.322], [10.671, 2.966, 10.322], [-1.581, 5.02, 10.322], [13.832, 1.597, 10.322], [-3.162, 10.04, 8.668], [-2.766, 6.617, 8.668], [0.0, 8.671, 8.668], [2.766, 10.724, 8.668], [0.395, 5.248, 8.668], [3.162, 7.302, 8.668], [5.928, 9.355, 8.668], [0.79, 1.825, 8.668], [3.557, 3.879, 8.668], [6.323, 5.932, 8.668], [9.09, 7.986, 8.668], [-6.323, 11.409, 8.668], [3.952, 0.456, 8.668], [6.718, 2.51, 8.668], [9.485, 4.564, 8.668], [-0.395, 12.093, 8.668], [9.88, 1.141, 8.668], [12.647, 3.194, 8.668], [5.533, 12.778, 8.668], [-2.371, 11.865, 7.0], [-1.976, 8.442, 7.0], [0.79, 10.496, 7.0], [3.557, 12.55, 7.0], [1.186, 7.073, 7.0], [3.952, 9.127, 7.0], [6.718, 11.18, 7.0], [1.581, 3.651, 7.0], [4.347, 5.704, 7.0], [7.114, 7.758, 7.0], [-5.138, 9.811, 7.0], [1.976, 0.228, 7.0], [4.742, 2.282, 7.0], [7.509, 4.335, 7.0], [10.275, 6.389, 7.0], [7.904, 0.913, 7.0], [10.671, 2.966, 7.0], [-1.581, 5.02, 7.0], [13.832, 1.597, 7.0]]}, "structure_after_dft": {"cell_A": [[15.018, 0.0, 0.0], [-7.509, 13.006, 0.0], [0.0, 0.0, 30.424]], "symbols": ["Hf", "Se", "Se", "Hf", "Se", "Se", "Hf", "Se", "Se", "Hf", "Se", "Se", "Hf", "Se", "Se", "Hf", "Se", "Se", "Hf", "Se", "Se", "Hf", "Se", "Se", "Hf", "Se", "Se", "Hf", "Se", "Se", "Hf", "Se", "Se", "Hf", "Se", "Se", "Hf", "Se", "Se", "Hf", "Se", "Se", "Hf", "Se", "Se", "Hf", "Se", "Se", "Se", "Se", "Se", "Se", "Se", "Se", "Se", "Se", "Se", "Se", "Se", "Se", "Se", "Se", "Se", "Se", "Se", "Se", "Se", "Ta", "Ta", "Ta", "Ta", "Ta", "Ta", "Ta", "Ta", "Ta", "Ta", "Ta", "Ta", "Ta", "Ta", "Ta", "Ta", "Ta", "Ta", "Ta", "Se", "Se", "Se", "Se", "Se", "Se", "Se", "Se", "Se", "Se", "Se", "Se", "Se", "Se", "Se", "Se", "Se", "Se", "Se", "Se", "Se", "Se", "Se", "Se", "Se", "Se", "Se", "Se", "Se", "Se", "Se", "Se", "Se", "Se", "Se", "Se", "Se", "Se", "Ta", "Ta", "Ta", "Ta", "Ta", "Ta", "Ta", "Ta", "Ta", "Ta", "Ta", "Ta", "Ta", "Ta", "Ta", "Ta", "Ta", "Ta", "Ta", "Se", "Se", "Se", "Se", "Se", "Se", "Se", "Se", "Se", "Se", "Se", "Se", "Se", "Se", "Se", "Se", "Se", "Se", "Se"], "positions_A": [[7.439, 4.998, 21.797], [7.44, 7.164, 23.353], [9.326, 6.081, 20.245], [5.562, 8.25, 21.799], [5.559, 10.422, 23.351], [7.435, 9.33, 20.246], [3.686, 11.502, 21.792], [3.688, 13.67, 23.352], [5.561, 12.588, 20.228], [1.807, 14.754, 21.798], [1.804, 16.918, 23.359], [3.681, 15.842, 20.238], [11.194, 4.999, 21.811], [11.195, 7.172, 23.356], [13.064, 6.078, 20.24], [9.317, 8.251, 21.794], [9.312, 10.419, 23.353], [11.194, 9.344, 20.241], [7.437, 11.503, 21.79], [7.436, 13.665, 23.353], [9.317, 12.59, 20.237], [5.561, 14.753, 21.793], [5.564, 16.918, 23.357], [7.444, 15.832, 20.247], [14.947, 5.0, 21.796], [14.943, 7.168, 23.355], [16.821, 6.089, 20.247], [13.07, 8.251, 21.791], [13.074, 10.415, 23.356], [14.952, 9.33, 20.235], [11.193, 11.502, 21.807], [11.192, 13.671, 23.361], [13.066, 12.579, 20.243], [9.317, 14.754, 21.802], [9.317, 16.923, 23.355], [11.198, 15.841, 20.243], [18.703, 5.0, 21.798], [18.705, 7.168, 23.357], [20.582, 6.079, 20.237], [16.825, 8.251, 21.804], [16.827, 10.418, 23.353], [18.703, 9.331, 20.234], [14.947, 11.5, 21.794], [14.947, 13.668, 23.354], [16.826, 12.59, 20.248], [13.07, 14.753, 21.802], [13.071, 16.923, 23.358], [14.94, 15.837, 20.241], [-4.382, 11.628, 16.883], [-3.97, 8.219, 16.825], [-1.228, 10.236, 16.854], [1.541, 12.323, 16.765], [-0.86, 6.858, 16.839], [1.923, 8.884, 16.888], [4.701, 10.96, 16.865], [-0.434, 3.396, 16.782], [2.328, 5.459, 16.795], [5.101, 7.503, 16.864], [7.864, 9.571, 16.761], [-0.059, -0.017, 16.865], [2.733, 2.055, 16.853], [5.489, 4.106, 16.894], [8.235, 6.136, 16.838], [5.89, 0.688, 16.832], [8.631, 2.739, 16.834], [11.409, 4.781, 16.914], [11.837, 1.359, 16.856], [-3.201, 10.102, 15.179], [-2.868, 6.527, 15.18], [-0.002, 8.654, 15.18], [2.762, 10.624, 15.18], [0.313, 5.276, 15.172], [3.134, 7.376, 15.182], [5.775, 9.319, 15.179], [0.822, 1.733, 15.175], [3.573, 3.87, 15.177], [6.266, 5.888, 15.18], [9.093, 7.903, 15.173], [-6.314, 11.47, 15.178], [3.875, 0.426, 15.182], [6.619, 2.533, 15.179], [9.511, 4.562, 15.182], [-0.496, 12.058, 15.174], [9.878, 1.23, 15.175], [12.526, 3.237, 15.18], [5.485, 12.769, 15.183], [-4.383, 11.633, 13.486], [-3.966, 8.225, 13.531], [-1.223, 10.232, 13.509], [1.546, 12.324, 13.574], [-0.865, 6.859, 13.521], [1.927, 8.884, 13.484], [4.701, 10.961, 13.506], [-0.433, 3.391, 13.56], [2.328, 5.468, 13.552], [5.101, 7.5, 13.504], [7.859, 9.57, 13.579], [-0.06, -0.02, 13.504], [2.741, 2.056, 13.506], [5.491, 4.108, 13.477], [8.242, 6.131, 13.519], [5.885, 0.684, 13.527], [8.627, 2.742, 13.526], [11.409, 4.779, 13.46], [11.84, 1.362, 13.511], [-2.371, 11.865, 10.411], [-1.976, 8.442, 10.411], [0.79, 10.496, 10.411], [3.557, 12.55, 10.411], [1.186, 7.073, 10.411], [3.952, 9.127, 10.411], [6.718, 11.18, 10.411], [1.581, 3.651, 10.411], [4.347, 5.704, 10.411], [7.114, 7.758, 10.411], [-5.138, 9.811, 10.411], [1.976, 0.228, 10.411], [4.742, 2.282, 10.411], [7.509, 4.335, 10.411], [10.275, 6.389, 10.411], [7.904, 0.913, 10.411], [10.671, 2.966, 10.411], [-1.581, 5.02, 10.411], [13.832, 1.597, 10.411], [-3.162, 10.04, 8.754], [-2.766, 6.617, 8.754], [0.0, 8.671, 8.754], [2.766, 10.724, 8.754], [0.395, 5.248, 8.754], [3.162, 7.302, 8.754], [5.928, 9.355, 8.754], [0.79, 1.825, 8.754], [3.557, 3.879, 8.754], [6.323, 5.932, 8.754], [9.09, 7.986, 8.754], [-6.323, 11.409, 8.754], [3.952, 0.456, 8.754], [6.718, 2.51, 8.754], [9.485, 4.564, 8.754], [-0.395, 12.093, 8.754], [9.88, 1.141, 8.754], [12.647, 3.194, 8.754], [5.533, 12.778, 8.754], [-2.371, 11.865, 7.087], [-1.976, 8.442, 7.087], [0.79, 10.496, 7.087], [3.557, 12.55, 7.087], [1.186, 7.073, 7.087], [3.952, 9.127, 7.087], [6.718, 11.18, 7.087], [1.581, 3.651, 7.087], [4.347, 5.704, 7.087], [7.114, 7.758, 7.087], [-5.138, 9.811, 7.087], [1.976, 0.228, 7.087], [4.742, 2.282, 7.087], [7.509, 4.335, 7.087], [10.275, 6.389, 7.087], [7.904, 0.913, 7.087], [10.671, 2.966, 7.087], [-1.581, 5.02, 7.087], [13.832, 1.597, 7.087]]}}], "notes_on_the_results": {"notes": ["the contact's top layer has distorted, by up to 0.11 Å, as in a charge density wave that fits this cell or by the sheet's pull, while the slab's bottom was held flat, so the barriers and the step in the vacuum level include any change that this makes in the contact"]}, "run_times": ["starting structure from the learned potential PET-MAD (162 atoms): 56 s on 16 vCPUs (AMD EPYC).", "r²SCAN+rVV10 relaxation in our DFT code, 2 runs (162 atoms): 2,604 to 5,558 s each on 60 vCPUs (Intel Xeon).", "r²SCAN+rVV10 single point in our DFT code (162 atoms): 308 s on 60 vCPUs (Intel Xeon).", "r²SCAN+rVV10 single points on the whole and its two parts in our DFT code (162 atoms): 805 s on 60 vCPUs (AMD EPYC)."]}